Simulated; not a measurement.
{"formula": "Ca2NiGa", "space_group": "R3m", "property": "phonon-limited electrical resistivity", "method": {"name": "Harmonic phonons and their coupling to the electrons by linear response in r²SCAN, without spin–orbit coupling, and then the Boltzmann equation, whose result our own script scales to the converged plasma energy", "program": "dft", "known_error": "In our tests it gave 0.35 to 1.6 times the measured resistivities of 37 compounds, and typically 0.85 times."}, "notes": ["The mesh of phonons stands for a supercell 12 Å wide. The electrons' smearing of 0.4 eV, with which the phonons were calculated, can hide a weak charge-density wave. For the sums over the Fermi surface, the phonons and their coupling were interpolated onto a much denser mesh.", "The resistivity that is given without an axis is the inverse of the conductivity's mean over directions, the mean free path is a mean too, and the plasma energy a root mean square.", "Spin fluctuations are left out, and if they are strong here they would add to the resistivity.", "In our tests on 20 superconductors, λ in r²SCAN was typically 1.5 times the value inferred from experiment."], "values": {"resistivity_300K_microohm_cm": 25, "resistivity_by_axis_300K_microohm_cm": {"a": 24, "c": 27}, "resistivity_rise_300K_percent_per_K": 0.35, "resistivity_77K_microohm_cm": 4.8, "resistivity_of_8nm_wire_along_best_of_three_axes_300K_microohm_cm": 38, "current_weighted_mean_free_path_300K_nm": 6.2, "drude_lifetime_300K_fs": 9.7, "electronic_thermal_conductivity_by_wiedemann_franz_300K_W_per_m_K": 30, "plasma_energy_eV": 4.5, "plasma_energy_by_axis_eV": {"a": 4.7, "c": 4.1}, "root_mean_square_fermi_speed_1e6_m_per_s": 0.51, "states_of_both_spins_at_fermi_level_per_eV_per_atom": 0.82, "electron_phonon_coupling_lambda": 0.57, "transport_electron_phonon_coupling": 0.52, "phonon_energy_below_which_half_of_the_transport_coupling_lies_meV": 11, "phonon_energy_below_which_half_of_the_resistivity_at_77K_lies_meV": 8.3}, "structure": {"cell": {"a": 4.124, "c": 21.864}, "sites": [["Ca", "3a", 0, 0, 0], ["Ca", "3a", 0, 0, 0.1738], ["Ni", "3a", 0, 0, 0.42], ["Ga", "3a", 0, 0, 0.7536]], "relaxed_in": "r²SCAN+rVV10", "starting_structure": "a calculated one from the Alexandria database"}, "ground_state": {"method": "r²SCAN+rVV10", "program": "dft", "energy_above_hull_meV_per_atom": 48, "magnetic_order": "none"}, "notes_on_the_results": {"notes": ["The values aren't for the structure given, but for the one to which it relaxes again in r²SCAN without dispersion forces, where its volume is 1.6% larger.", "In μΩ cm, the resistivity is 1207 times the transport coupling, λ_tr, over the square of the plasma energy in eV, times 0.98 for how fully 300 K excites the phonons, and times 0.82 for the rest: the current favours the states that scatter least, and the bands change within kT of the Fermi level. The rise with temperature and the value at 77 K are by Ziman's formula, which at 77 K lay 10 to 80% above the full Boltzmann equation in our tests.", "The wire is a square one along b, the best of three directions at right angles, whose walls scatter every electron diffusely. Wires in other directions may differ: in our two tests on cubic metals, they gave up to 7% more in NiAl, and about twice as much in ReO₃.", "The mean free path isn't scaled to the converged plasma energy, and its convergence with the mesh for the Fermi surface wasn't checked. With an eighth of the points on the mesh for the Fermi surface, the resistivity comes out 1% lower, and the wire's differs by 1%. The density of states on the mesh for the Fermi surface is 3% above the converged one, so λ is probably about as much too high. The figure that is given for the states at the Fermi level is the converged one, and not the mesh's. The phonons' own mesh wasn't refined. At q = (0, 0, 1.5) and q = (0.5, 0, 0.5) in the reciprocal axes of the cell that is given, where a distortion would double the primitive cell, the phonons are merely interpolated, so an instability there could be missed."]}, "run_times": {"this_property": ["r²SCAN single point (4 atoms, 108 k-points): 6 s on 4 vCPUs (Intel Xeon).", "r²SCAN relaxation (4 atoms, 392 k-points, 4 steps): 22 s on 4 vCPUs (Intel Xeon).", "r²SCAN relaxation (4 atoms, 2,048 k-points, 4 steps): 17 s on 16 vCPUs (Intel Xeon).", "r²SCAN DFPT electron–phonon coupling with its ground state, Boltzmann resistivity and Eliashberg equations (4 atoms, 432 k-points, 16-point q-mesh, 8,192-point fine k- and q-mesh): 9.4 min on 16 vCPUs (Intel Xeon).", "Together these used 2.6 vCPU-hours."]}}